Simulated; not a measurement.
{"formula": "CoMnSeO6", "space_group": "C2/c", "property": "band gap", "method": {"name": "HSE06, without phonons or spin–orbit coupling", "program": "dft", "known_error": "In our tests on 44 magnetic insulators of 3d metals, HSE06 missed the measured gap, mostly an edge of absorption, by 0.7 eV on average, and was usually too wide."}, "notes": ["The least direct gap is taken within one spin.", "If this gap lies between the filled and the empty d levels of Co, HSE06 may overstate it, since in pyrite it sets such levels over 1 eV farther apart than GW does (Zhang and Jiang, 2021, Front. Chem. 9, 747972).", "HSE06's band edges were sought on its k-mesh, at points where the ground state's bands lie at or near their edges, and where its own levels pointed to a narrower gap. So a place that symmetry doesn't fix is usually taken from those bands, and is only rough.", "HSE06 can hold up moments and open a false gap in a compound that is really a metal, as many with one d electron or a mixed valence are.", "Coordinates of k are in the reciprocal axes of the conventional cell.", "The remaining notes are on the crystal's structure and ground state.", "r²SCAN+U can choose the wrong magnetic order, or give one to a crystal that really has none.", "With a U, an order of the d orbitals can distort a crystal far more than it really does."], "structure": {"cell": {"a": 4.844, "b": 8.116, "c": 8.757, "beta": 94.13}, "sites": [["Co", "4e", 0, 0.3319, 0.25], ["Mn", "4a", 0, 0, 0], ["Se", "4e", 0, 0.6627, 0.25], ["O", "8f", 0.1305, 0.4946, 0.6365], ["O", "8f", 0.158, 0.1806, 0.635], ["O", "8f", 0.1752, 0.1741, 0.1314]], "relaxed_in": "r²SCAN+U (U = 2.3 eV on Co and 1.7 eV on Mn)", "starting_structure": "a calculated one from the Alexandria database"}, "values": {"band_gap_eV": 1.66, "gap_type": "indirect", "valence_top_at": "near k = (0.27, 0.99, 0.19)", "conduction_bottom_at": "zone-boundary point k = (0, 1, 0)", "least_direct_gap_eV": 1.71, "least_direct_gap_at": "zone-boundary point k = (0, 1, 0)", "sizes_of_the_largest_moments_within_atomic_spheres_μB": {"Mn": 3.44}}, "ground_state": {"method": "r²SCAN+U", "program": "dft", "energy_above_hull_meV_per_atom": 119, "band_gap_eV": 0.31, "magnetic_order": "ferromagnetic", "kind_of_order_is_decided_in_this_method": false}, "notes_on_the_results": {"notes": ["Both edges belong to the majority spin.", "The remaining notes are on the crystal's structure and ground state.", "The crystal's relaxation began in space group P-31c with 18 atoms in the primitive cell, and didn't keep that symmetry.", "The gap depends on the magnetic order: on the k-points of the final runs in r²SCAN+U, an order with opposed spins at +15.1 meV per Mn has a gap about 0.5 eV wider than the given order's."]}, "run_times": {"this_property": ["HSE06 single point with band energies (18 atoms, 42 k-points, bands at 8 k-points, spin-polarised): 53 s on 16 vCPUs (AMD EPYC)."]}}